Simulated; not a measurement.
{"formula": "LuYV2O8", "space_group": "I-4m2", "property": "electric field gradients and quadrupole couplings", "method": {"name": "r²SCAN", "program": "dft", "known_error": "In our tests on 74 crystals, 83 quadrupole couplings of various elements lay typically 10% from the measured ones, and within 25% four times in five, though small ones can be far off."}, "notes": ["The gradients are for atoms at rest. Vzz is the tensor's principal value of largest size. A coupling is the size of eQVzz/h, for the isotope's tabulated quadrupole moment Q (Stone, IAEA, INDC(NDS)-0833, 2021). A site's number counts its element's sites in the structure's order.", "Spin–orbit coupling is left out, which can move the gradients at and beside Lu. In our tests it moved some heavy elements' by next to nothing, and Bi's in Bi₂Se₃ by over half.", "The remaining notes are on the crystal's structure and ground state.", "In our tests on thirteen oxides of pentavalent V, the gap in r²SCAN was from 13% narrower than the measured one to 30% wider, and more often wider."], "caution": "Some of these results are doubtful; see the notes after them.", "values": {"sites": {"Lu": {"Vzz_1e21_V_per_m2": 10.3, "asymmetry": 0.0, "isotope": "175Lu", "quadrupole_coupling_size_MHz": 869, "highest_NQR_line_MHz": 186}, "Y": {"Vzz_1e21_V_per_m2": 5.41, "asymmetry": 0.0}, "V1": {"Vzz_1e21_V_per_m2": -4.42, "asymmetry": 0.0, "Vzz_axis": "along c", "isotope": "51V", "quadrupole_coupling_size_MHz": 5.55, "highest_NQR_line_MHz": 1.19}, "V2": {"Vzz_1e21_V_per_m2": -3.28, "asymmetry": 0.0, "Vzz_axis": "along c", "isotope": "51V", "quadrupole_coupling_size_MHz": 4.12, "highest_NQR_line_MHz": 0.883}, "O1": {"Vzz_1e21_V_per_m2": 1.93, "asymmetry": 0.82, "isotope": "17O", "quadrupole_coupling_size_MHz": 1.19, "highest_NQR_line_MHz": 0.325}, "O2": {"Vzz_1e21_V_per_m2": 2.08, "asymmetry": 0.81, "isotope": "17O", "quadrupole_coupling_size_MHz": 1.29, "highest_NQR_line_MHz": 0.351}}}, "structure": {"cell": {"a": 7.072, "c": 6.25}, "sites": [["Lu", "2a", 0, 0, 0], ["Y", "2c", 0, 0.5, 0.25], ["V", "2b", 0, 0, 0.5], ["V", "2d", 0, 0.5, 0.75], ["O", "8i", 0.1839, 0, 0.6763], ["O", "8i", 0.313, 0, 0.0772]], "relaxed_in": "r²SCAN", "starting_structure": "a guess, made by putting other elements into another crystal's structure, and relaxing or resizing it with learned potentials"}, "ground_state": {"method": "r²SCAN", "program": "dft", "energy_above_hull_meV_per_atom": 2, "magnetic_order": "none"}, "notes_on_the_results": {"notes": ["By Löwdin's projections, V1's d orbitals hold 3.27 electrons, and dxy + dx²−y² − (dxz + dyz)/2 − dz² is −0.01, with z along the axis of Vzz; V2's d orbitals hold 3.27 electrons, and dxy + dx²−y² − (dxz + dyz)/2 − dz² is 0.00, with z along the axis of Vzz. These counts move charge from anions to cations, so they compare only between sites with like neighbours, and to about 0.03 electron. A positive imbalance makes Vzz more positive, but uneven p orbitals, which aren't counted, often outweigh it.", "Where the asymmetry is near 1, Vzz's sign and axis say little."]}, "run_times": {"this_property": ["r²SCAN single point with electric field gradients (12 atoms, 256 k-points): 23 s on 4 vCPUs (Intel Xeon).", "r²SCAN single point (12 atoms, 256 k-points): 37 s on 4 vCPUs (Intel Xeon).", "Together these used 4.0 vCPU-minutes."]}}